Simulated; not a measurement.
{"formula": "SrY5Se6", "space_group": "C2/m", "property": "electric field gradients and quadrupole couplings", "method": {"name": "r²SCAN+rVV10", "program": "dft", "known_error": "In our tests on 74 crystals, 83 quadrupole couplings of various elements lay typically 10% from the measured ones, and within 25% four times in five, though small ones can be far off."}, "notes": ["The gradients are for atoms at rest. Vzz is the tensor's principal value of largest size. A coupling is the size of eQVzz/h, for the isotope's tabulated quadrupole moment Q (Stone, IAEA, INDC(NDS)-0833, 2021). A site's number counts its element's sites in the structure's order."], "caution": "Some of these results are doubtful; see the notes after them.", "structure": {"cell": {"a": 7.087, "b": 12.318, "c": 7.13, "beta": 109.48}, "sites": [["Sr", "2a", 0, 0, 0], ["Y", "2d", 0, 0.5, 0.5], ["Y", "4g", 0, 0.333, 0], ["Y", "4h", 0, 0.1613, 0.5], ["Se", "4i", 0.2583, 0, 0.7491], ["Se", "8j", 0.2433, 0.3289, 0.7427]], "relaxed_in": "r²SCAN+rVV10", "starting_structure": "a calculated one from the Alexandria database"}, "values": {"sites": {"Sr": {"Vzz_1e21_V_per_m2": -0.56, "asymmetry": 0.02, "Vzz_axis": "towards a neighbouring Se", "isotope": "87Sr", "quadrupole_coupling_size_MHz": 4.11, "highest_NQR_line_MHz": 0.684}, "Y1": {"Vzz_1e21_V_per_m2": -3.11, "asymmetry": 0.05}, "Y2": {"Vzz_1e21_V_per_m2": 0.32, "asymmetry": 0.45}, "Y3": {"Vzz_1e21_V_per_m2": 1.49, "asymmetry": 0.15}, "Se1": {"Vzz_1e21_V_per_m2": -2.98, "asymmetry": 0.08}, "Se2": {"Vzz_1e21_V_per_m2": -3.12, "asymmetry": 0.21}}}, "ground_state": {"method": "r²SCAN+rVV10", "program": "dft", "energy_above_hull_meV_per_atom": 23, "magnetic_order": "none"}, "notes_on_the_results": {"notes": ["At Y1, Y2, Y3, Se1 and Se2, a coarser mesh of k-points may change the gradient by up to a quarter, or by 0.04 × 10²¹ V/m² where it is small."]}, "run_times": {"this_property": ["r²SCAN+rVV10 single point with electric field gradients, 2 runs (12 atoms): 19 s (288 k-points) and 44 s (9×9×9 k-mesh) on 16 vCPUs (Intel Xeon)."]}}